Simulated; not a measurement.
{"formula": "C6H12N2O7P2", "space_group": "P-1", "property": "refractive index and optical absorption", "method": {"name": "r²SCAN+rVV10 by independent particles, moved to HSE06's gap, without excitons, local fields, phonons or spin–orbit coupling", "program": "dft", "known_error": "In our tests on three crystals of molecules or rare-gas atoms the refractive index was 6 to 9% too high, partly because their relaxed cells are denser than the measured ones."}, "notes": ["Local fields, which are strong in a molecule or a molecular ion, would lower the index most along its bonds, and can halve the birefringence, though they hardly changed a carbonate's.", "The onsets rest on HSE06's gap, which is too narrow in such crystals, and leave out excitons, which lower a real edge and so take back much of that error, or reverse it. In our two tests, that gap lay 0.3 and 0.4 eV above the measured edge of absorption.", "Coordinates of k are in the reciprocal axes of the conventional cell.", "The remaining notes are on the crystal's structure and ground state.", "In a crystal of molecules, the gap in r²SCAN+rVV10 was typically 35 to 45% narrower than by G₀W₀ in our tests."], "structure": {"cell": {"a": 7.198, "b": 7.14, "c": 11.439, "alpha": 81.08, "beta": 85.94, "gamma": 64.3}, "sites": [["C", "2i", 0.03, 0.2312, 0.388], ["C", "2i", 0.0904, 0.27, 0.2723], ["C", "2i", 0.1434, 0.2302, 0.4815], ["C", "2i", 0.2626, 0.3103, 0.2504], ["C", "2i", 0.3193, 0.2644, 0.4592], ["C", "2i", 0.3787, 0.3048, 0.3435], ["H", "2i", 0.0363, 0.2681, 0.0928], ["H", "2i", 0.0221, 0.8936, 0.8069], ["H", "2i", 0.1045, 0.801, 0.5958], ["H", "2i", 0.0949, 0.2023, 0.5718], ["H", "2i", 0.1775, 0.6313, 0.8282], ["H", "2i", 0.1907, 0.4788, 0.085], ["H", "2i", 0.2418, 0.7749, 0.2928], ["H", "2i", 0.3105, 0.9336, 0.9916], ["H", "2i", 0.3733, 0.2253, 0.0883], ["H", "2i", 0.4104, 0.2601, 0.5319], ["H", "2i", 0.4338, 0.4127, 0.127], ["H", "2i", 0.5128, 0.3359, 0.3243], ["P", "2i", 0.1338, 0.1656, 0.8456], ["P", "2i", 0.4939, 0.2454, 0.8096], ["O", "2i", 0.0107, 0.8435, 0.239], ["O", "2i", 0.0507, 0.3194, 0.9334], ["O", "2i", 0.2565, 0.9369, 0.9098], ["O", "2i", 0.3018, 0.2204, 0.7628], ["O", "2i", 0.3851, 0.9455, 0.1039], ["O", "2i", 0.3841, 0.7533, 0.3098], ["O", "2i", 0.4172, 0.4518, 0.8571], ["N", "2i", 0.0231, 0.7456, 0.8227], ["N", "2i", 0.3203, 0.3585, 0.129]], "relaxed_in": "r²SCAN+rVV10", "starting_structure": "a measured one from the Crystallography Open Database"}, "values": {"refractive_index_at_long_wavelengths": 1.65, "electronic_permittivity": 2.74, "refractive_index_at_589_nm": 1.68, "refractive_index_at_589_nm_by_polarisation": {"at 34° from b": 1.55, "at 41° from a": 1.72, "at 36° from c": 1.75}, "birefringence_at_long_wavelengths": 0.181, "birefringence_at_589_nm": 0.2, "abbe_number": 38, "onset_of_direct_absorption_at_1_per_μm_eV": 5.65, "onset_above_band_gap_eV": 0.09, "onset_of_direct_absorption_at_10_per_μm_eV": 5.66, "direct_absorption_at_589_nm_per_μm": 0, "efficiency_of_an_ideal_solar_cell_0.5_μm_thick_by_direct_absorption_percent": 0.0}, "ground_state": {"method": "r²SCAN+rVV10", "program": "dft", "energy_above_hull_meV_per_atom": 100, "magnetic_order": "none"}, "notes_on_the_results": {"notes": ["Every transition is moved up by 0.83 eV, which makes the least direct gap 5.65 eV, as in HSE06. The band gap in HSE06 is 5.57 eV, and without phonons nothing is absorbed between the two.", "The transition across r²SCAN+rVV10's least direct gap, at a point near k = (0.31, 0.55, 0.36), is weak: its Kane energy 2|p|²/m is 0.35 eV, as a mean over polarisations. The first transition at that point whose mean Kane energy is 1 eV or more lies 0.24 eV higher. But absorption is strong just above that gap, so the transition across the least direct gap doesn't describe the edge.", "Some polarisation reaches 1 per μm at 5.65 eV, and at 5.99 eV all of them do, a spread of 0.34 eV. The first polarisation lies at 19° from c and the last nearly perpendicular to the ac plane, 86° apart.", "Up to 13 eV, the mean ε₂, smoothed by 0.1 eV, has a peak of 5.1 at 6.1 eV."]}, "run_times": {"this_property": ["HSE06 single point with band energies (58 atoms, 12 k-points, bands at 7 k-points): 47 s on 16 vCPUs (Intel Xeon).", "r²SCAN+rVV10 single point with independent-particle optics (58 atoms, 40 k-points, 231 bands, k·p interpolation between the k-points): 1.9 min on 16 vCPUs (Intel Xeon).", "r²SCAN+rVV10 single point with independent-particle optics (58 atoms, 40 k-points, 1 k-point for the optics, 91 empty bands): 31 s on 16 vCPUs (Intel Xeon).", "Together these used 52 vCPU-minutes."]}}